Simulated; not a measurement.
{"reaction": "Hf(SiMe3)Cl3 → HfCl3 + SiMe3", "what": "Loss of SiMe3 from trichloro(trimethylsilyl)hafnium as a radical, in the gas", "ligands": {"SiMe3": "trimethylsilyl"}, "about": "Each species is calculated as one uncharged molecule in vacuum, in its lowest form found, whatever its form in a real solid, liquid or vapour. Molecules are chosen to fill series, and some have never been made.", "series": ["Loss of SiMe3 from M(SiMe3)Cl3 as a radical, in the gas", "Loss of X from HfCl3X as a radical, in the gas", "Loss of SiMe3 from Hf(SiMe3)Z3 as a radical, in the gas"], "method": {"program": "Our DFT code, in Gaussian basis sets, with all electrons and scalar relativity (X2C).", "structures": "Shapes, conformers and spins were searched with the learned potential OrbMol-v2. The lowest few of each spin were then relaxed in PBE0-D3(BJ), which also gave the harmonic vibrations. That used x2c-TZVPPall on C and H, and the energies' basis on other atoms.", "energies": "Single points on those structures, each with a search for lower electronic states, in x2c-TZVPPall (quadruple zeta from K on) with added diffuse functions, and with no counterpoise correction. Open shells are unrestricted, and so is a singlet where that lowers it. Each species has the spin that is lowest in ωB97M-V, which is the main method. ωB97M(2) is a double hybrid. Its second-order term can fail badly for a partly filled d shell, above all in the first row.", "CCSD(T)": "On restricted Hartree–Fock orbitals, in x2c-TZVPPall, plus MP2's change on going to x2c-QZVPPall with added diffuse functions. Hf to Hg instead have cc-pwCVTZ-PP and cc-pwCVQZ-PP, with core potentials. The valence is correlated, with any shells just under it, and the rest is frozen. It isn't extrapolated to a complete basis.", "ωB97M-V in PySCF": "A repeat in a second code, PySCF, on the same structures, in def2-TZVPPD, which has core potentials beyond Kr and otherwise no relativity.", "thermal_terms": "An ideal gas at 1 bar, of rigid rotors with PBE0-D3(BJ)'s unscaled harmonic vibrations. The entropy of modes under about 100 cm⁻¹ is damped by Grimme's formula. Only one conformer counts, so entropies and free energies of floppy molecules are rough. All the methods share these terms, and the spin–orbit shift.", "charges_and_bond_orders": "Intrinsic charges and spin populations come from our DFT code's own form of intrinsic atomic orbitals, and bond orders are Wiberg–Mayer indices in similar orbitals.", "spin_orbit_coupling": "Its shift is that of self-consistent two-component PBE0, in a triple-zeta basis with spin–orbit core potentials on heavy atoms. A light degenerate radical has its first-order lowering instead, and a free F, Cl or Br atom has its hydride's shift plus that lowering (an atom's from our DFT code's built-in PBE atom)."}, "check_against_measurements": "This reaction counts as unchecked, as the check had too few cases like it. On 30 measured transition metals' bond enthalpies (nearly all to F, Cl or methyl, and none of them to Zr or Hf), ωB97M-V is off by a mean of 18 kJ/mol (4.8%), and passes the marks that were set beforehand.", "check_of_the_search": "Of 139 random reactions that were searched again, with 2.5 times the effort and other random starts, 0 of 263 species and 2 of 32 saddles came out over 4 kJ/mol lower. The largest fall in a barrier was 41 kJ/mol (13%). The reaction enthalpies moved by a mean of 0.1 kJ/mol (0.04%). That leaves out 1 whose repeat hadn't ended.", "products_less_reactants": {"enthalpy_at_298_K_kJ_per_mol": {"ωB97M-V": 259.1, "PBE0-D3(BJ)": 249.9, "r²SCAN-D4": 237.9, "ωB97M(2)": 259.4, "CCSD(T)": 257.9, "ωB97M-V in PySCF": 253.2}, "agreement": "The 6 values agree on its sign. They span 22 kJ/mol, or 8% of ωB97M-V's.", "its_parts_kJ_per_mol": {"ωB97M-V electronic energy": 265.5, "spin–orbit shift": -0.3, "PBE0-D3(BJ) zero-point energy": -4.8, "heating to 298 K": -1.4}, "PBE0-D3(BJ)_entropy_at_298_K_J_per_mol_K": 174, "ωB97M-V_Gibbs_energy_at_1_bar_kJ_per_mol": {"298 K": 207, "500 K": 169, "700 K": 132}, "D3(BJ)_dispersion's_part_of_PBE0's_value_kJ_per_mol": 17.8}, "the_broken_bond_in_PBE0-D3(BJ)": {"ligand": "SiMe3", "distances_Å": {"Hf–Si": 2.705}, "bond_order": 0.88, "relaxed_force_constant_N_per_m": 117, "ligand's_intrinsic_charge_e": -0.12, "ligand's_Bader_charge_e": -0.2, "electronic_energy_to_part_the_unrelaxed_fragments_kJ_per_mol": 264, "their_relaxation_afterwards_kJ_per_mol": {"the rest": -8, "the ligand": -1}}, "ceilings_on_the_rate": {"method": "A rough ceiling, as no path was searched: the equilibrium constant, times the rate at which the two products would rejoin if every collision of hard spheres 5 Å across did so, and at most kT/h. A barrier to rejoining, a change of spin or the need to line up makes the real rate lower, perhaps by powers of ten. It's the forward rate alone, in the high-pressure limit, so a small molecule at a reactor's pressure can be far slower, and a surface far faster. The rates aren't checked against measurements, and an error of 10 kJ/mol changes one 8-fold at 300 °C. The methods share their entropies, whose error can be tenfold too, and isn't in the spread.", "200 °C": {"log10_of_the_rate_per_s": {"ωB97M-V": -9.5, "PBE0-D3(BJ)": -8.5, "r²SCAN-D4": -7.2, "ωB97M(2)": -9.6, "CCSD(T)": -9.4}, "spread_across_methods_in_powers_of_ten": 2.4, "in_ωB97M-V": {"set_by": "the products' parting", "ΔH_kJ_per_mol": 256, "log10_of_the_prefactor_of_exp(−ΔH/RT)_per_s": 18.8}}, "300 °C": {"log10_of_the_rate_per_s": {"ωB97M-V": -4.5, "PBE0-D3(BJ)": -3.7, "r²SCAN-D4": -2.6, "ωB97M(2)": -4.6, "CCSD(T)": -4.4}, "spread_across_methods_in_powers_of_ten": 2.0, "in_ωB97M-V": {"set_by": "the products' parting", "ΔH_kJ_per_mol": 255, "log10_of_the_prefactor_of_exp(−ΔH/RT)_per_s": 18.7}}, "400 °C": {"log10_of_the_rate_per_s": {"ωB97M-V": -1.0, "PBE0-D3(BJ)": -0.3, "r²SCAN-D4": 0.6, "ωB97M(2)": -1.0, "CCSD(T)": -0.9}, "spread_across_methods_in_powers_of_ten": 1.7, "in_ωB97M-V": {"set_by": "the products' parting", "ΔH_kJ_per_mol": 253, "log10_of_the_prefactor_of_exp(−ΔH/RT)_per_s": 18.6}}}, "species": [{"species": "Hf(SiMe3)Cl3", "name": "trichloro(trimethylsilyl)hafnium", "formula": "C3H9Cl3HfSi", "spin": "singlet", "starts_relaxed": {"by the learned potential": 16, "by DFT, until clearly higher": 2}, "in_PBE0-D3(BJ)": {"bonds_to_the_centre": [{"ligand": "SiMe3", "count": 1, "distances_Å": {"Hf–Si": 2.705}, "bond_order": 0.88, "relaxed_force_constant_N_per_m": 117, "ligand's_intrinsic_charge_e": -0.12}, {"ligand": "Cl", "count": 3, "distances_Å": {"Hf–Cl": 2.309}, "bond_order": 1.07, "relaxed_force_constant_N_per_m": 249, "ligand's_intrinsic_charge_e": -0.32}], "angles_degrees": {"Cl–Hf–Cl": [116], "Cl–Hf–Si": [101]}, "centre's_charge_e": {"intrinsic": 1.08, "Bader": 2.09}, "dipole_moment_D": 0.83, "highest_filled_level_eV": -6.86, "orbital_gap_eV": 4.82, "zero_point_energy_kJ_per_mol": 300.5, "entropy_at_298_K_J_per_mol_K": 510, "strongest_harmonic_infrared_bands_[cm⁻¹,km/mol]": [[392, 148], [860, 303], [1264, 52], [3037, 28], [3119, 21]], "atoms_Å": "Hf 0.000 0.000 0.000; C -0.451 3.461 -1.471; Si 0.627 1.944 -1.774; C 2.438 2.427 -1.584; C 0.336 1.324 -3.530; H -1.511 3.226 -1.586; H -0.199 4.247 -2.189; H -0.301 3.862 -0.466; H 2.646 2.807 -0.582; H 3.099 1.577 -1.766; H 2.693 3.213 -2.302; H 0.954 0.452 -3.752; H -0.708 1.046 -3.687; H 0.588 2.108 -4.250; Cl 1.463 -1.674 -0.624; Cl -2.230 -0.353 -0.483; Cl 0.457 1.052 2.003"}}, {"species": "HfCl3", "name": "hafnium trichloride", "formula": "Cl3Hf", "spin": "doublet", "⟨S²⟩_in_ωB97M-V": 0.751, "starts_relaxed": {"by the learned potential": 16, "by DFT, until clearly higher": 5}, "in_PBE0-D3(BJ)": {"bonds_to_the_centre": [{"ligand": "Cl", "count": 3, "distances_Å": {"Hf–Cl": 2.307}, "bond_order": 1.06, "relaxed_force_constant_N_per_m": 251, "ligand's_intrinsic_charge_e": -0.33}], "angles_degrees": {"Cl–Hf–Cl": [120]}, "centre's_charge_e": {"intrinsic": 1.0, "Bader": 1.93}, "centre's_intrinsic_spin_population": 1.05, "dipole_moment_D": 0.0, "highest_filled_level_eV": -6.13, "orbital_gap_eV": 3.63, "zero_point_energy_kJ_per_mol": 8.3, "entropy_at_298_K_J_per_mol_K": 347, "strongest_harmonic_infrared_bands_[cm⁻¹,km/mol]": [[393, 173]], "atoms_Å": "Hf 0.000 0.000 0.000; Cl 0.525 -2.243 0.124; Cl -2.089 0.659 -0.722; Cl 1.567 1.585 0.594"}}, {"species": "SiMe3", "name": "trimethylsilyl radical", "formula": "C3H9Si", "smiles": "C[Si](C)C", "spin": "doublet", "⟨S²⟩_in_ωB97M-V": 0.751}], "run_times": ["search over shapes, conformers and spins, with the learned potential OrbMol-v2, 3 runs (4 to 17 atoms): 13 to 41 s each on 4 vCPUs (AMD EPYC).", "PBE0-D3(BJ) relaxations and vibrations, in our DFT code (17 atoms): 634 s on 8 vCPUs (AMD EPYC).", "single points in four functionals, with PBE0's charges and bond orders, in our DFT code (17 atoms): 235 s on 8 vCPUs (AMD EPYC).", "PBE0-D3(BJ) relaxations and vibrations, in our DFT code, 2 runs (4 to 13 atoms): 36 to 500 s each on 4 vCPUs (AMD EPYC).", "single points in four functionals, with PBE0's charges and bond orders, in our DFT code, 2 runs (4 to 13 atoms): 38 to 69 s each on 4 vCPUs (AMD EPYC).", "PBE0 single points without and with spin–orbit coupling, in our DFT code (17 atoms): 31 s on 8 vCPUs (AMD EPYC).", "CCSD(T) in a triple-zeta basis, and MP2 in a quadruple-zeta one, in our DFT code (17 atoms): 465 s on 32 vCPUs (AMD EPYC).", "PBE0 single points without and with spin–orbit coupling, in our DFT code, 2 runs (4 to 13 atoms): 22 to 28 s each on 4 vCPUs (AMD EPYC).", "CCSD(T) in a triple-zeta basis, and MP2 in a quadruple-zeta one, in our DFT code (4 atoms): 118 s on 8 vCPUs (AMD EPYC).", "CCSD(T) in a triple-zeta basis, and MP2 in a quadruple-zeta one, in our DFT code (13 atoms): 49 s on 16 vCPUs (AMD EPYC).", "PBE0-D3(BJ) single points of the two unrelaxed fragments, in our DFT code (4 atoms): 14 s on 8 vCPUs (AMD EPYC)."]}